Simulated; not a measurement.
{"formula": "Co2Si", "space_group": "Pnma", "property": "relaxed structure and ground state", "method": {"name": "optB86b-vdW", "program": "VASP 6.6.1", "in_general": "The crystal is relaxed with density functional theory in VASP, a plane-wave PAW code, using optB86b-vdW, a nonlocal van der Waals functional, with spin. DFT starts from a learned potential's guess (PET-MAD or PET-OMat) where that lies near the starting structure, and from the starting structure too where the guess goes far. A few collinear magnetic orders are tried wherever a moment survives, and the relaxation keeps the starting symmetry unless such an order lowers it. All this is at 0 K, for perfectly ordered crystals, without zero-point energy, spin–orbit coupling or a Hubbard U. VASP gives the energies, forces and stresses, and our own optimiser moves the atoms and the cell, with the stress corrected for the finite cutoff.", "caveats": ["This functional's exchange is a GGA's, which makes a magnetic insulator's gap far too narrow, or closes it. In our test rev-vdW-DF2 gave NiCl₂ 1.0 eV, where HSE06 gave 4.2."]}, "notes": ["This functional's exchange is a GGA's, which makes a magnetic insulator's gap far too narrow, or closes it. In our test rev-vdW-DF2 gave NiCl₂ 1.0 eV, where HSE06 gave 4.2."], "values": {"volume_Å3_per_atom": 10.46, "density_g_per_cm3": 7.72, "formation_energy_eV_per_atom": -0.443, "band_gap_eV": 0.0, "magnetic_order": "ferromagnetic", "net_spin_moment_μB_per_formula_unit": 0.46, "largest_atomic_spin_moment_μB": 0.33}, "structure": {"cell": {"a": 4.85, "b": 3.692, "c": 7.011}, "sites": [["Co", "4c", 0.0373, 0.25, 0.2179], ["Co", "4c", 0.1732, 0.25, 0.5651], ["Si", "4c", 0.2018, 0.25, 0.8947]], "relaxed_in": "optB86b-vdW", "starting_structure": "a measured one from the Crystallography Open Database", "before_relaxation": {"space_group": "Pnma", "cell": {"a": 4.918, "b": 3.738, "c": 7.109}, "sites": [["Co", "4c", 0.038, 0.25, 0.218], ["Co", "4c", 0.174, 0.25, 0.562], ["Si", "4c", 0.202, 0.25, 0.889]]}}, "measured": ["Measured at an unlisted temperature: a = 4.918 Å, b = 3.738 Å and c = 7.109 Å (Wyckoff, Crystal Structures, volume 1, 1963; COD 9009209). The relaxed volume is 3.9% smaller. In the measured cell, the relaxed fractional coordinates put every atom within 0.05 Å of its measured place."], "notes_on_the_results": {"notes": ["Relaxed Co₂Si: space group Pnma, 12 atoms in the primitive cell, 10.46 Å³ per atom, 7.72 g/cm³", "Neighbours: Co1 has 5 Si (2 at 2.32, 1 at 2.40 and 2 at 2.56 Å) and 8 Co at 2.47 to 2.66 Å. Co2 has 5 Si at 2.28 to 2.58 Å and 8 Co at 2.52 to 2.66 Å. Si has 10 Co at 2.28 to 2.58 Å. The shortest Si–Si distance is 3.07 Å.", "Formation energy: −0.443 eV per atom, from ferromagnetic hcp Co (space group P6_3/mmc) and Si (space group Fd-3m).", "Magnetism: undecided, since the lowest states are too close to rank with confidence. One has no moments, and the results here are for another, which is ferromagnetic, with a net moment of 0.46 μB per formula unit (μ₀M = 0.171 T). The moments within atomic spheres, whose radii are about 0.4 of each atom's shortest bond and so grow with it, are Co1 0.33, Co2 0.18 μB. DFT often gives a metal weak moments that the real one lacks, so these may not be real.", "This is the lowest state found from 53 collinear starts. On the structure relaxed from parallel spins, rougher runs with fewer k-points give the states these energies in meV per Co: parallel, 0; no moments, +4.4. With each relaxed and with the full k-points, the best other state lies 3.6 meV per Co higher.", "Band gap (optB86b-vdW): none, so it is a metal. The density of states at the Fermi level, averaged over about 0.1 eV, is 0.84 per eV per atom. Its spin polarisation is 19%, in favour of the majority spin."]}, "run_times": {"this_calculation": ["VASP, optB86b-vdW single point, 50 runs (12 atoms): from 79 s (210 k-points, light settings) to 7.9 min (210 k-points, spin-polarised, light settings) on 16 vCPUs, summing to 3.4 h.", "VASP, optB86b-vdW single point, 8 runs (24 atoms, 120 k-points, spin-polarised, light settings): 5.9 to 14 min each on 32 vCPUs (AMD EPYC), summing to 77 min.", "The learned potential PET-OMat, finite-difference Hessian to precondition DFT's relaxation, 2 runs (12 atoms): 8 to 12 s each on 4 vCPUs (AMD EPYC).", "VASP, optB86b-vdW relaxation, 2 runs (12 atoms): 11 min (144 k-points, spin-polarised, 4 steps) and 13 min (360 k-points, 3 steps) on 16 vCPUs (AMD EPYC).", "VASP, optB86b-vdW single point with band energies (12 atoms, 360 k-points, bands at 180 k-points, spin-polarised): 20 min on 16 vCPUs (Intel Xeon).", "Together these used 107 vCPU-hours."]}}